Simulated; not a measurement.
{"material": "amorphous SiO₂/largely crystalline HfO₂ with an oxide layer of 75% Dy and 25% La", "family": "dipole layers between amorphous silica and largely crystalline hafnia", "design": {"dopant": "La", "codopant": "Dy", "share": 75}, "added_cations_1e14_per_cm2": {"Dy": 5.44, "La": 1.81}, "method": "Learned potentials made this structure. NEP89 quenched the two films, and PET-MAD relaxed them, and then, with every mass set to 25 u, melted the middle of the stack at 5000 K, held it at 3200 K for 4.5 ps, cooled it to 1400 K in 9 ps and then to 100 K, and relaxed it. r²SCAN in our DFT code at 500 eV (PAW, Γ point, dipole correction) then relaxed it for up to 12 steps, towards 0.12 eV/Å. Atoms tagged 0 stayed where the potentials put them, and those tagged 2 moved as one body. The undoped stacks' and crystalline oxides' values were calculated beforehand in our DFT code, with the same PAW files. A threshold shift is the vacuum step of a blank, which is the same stack with a layer of HfO₂, less this stack's. The learned potential is poor for open 4f shells, so it melted Y in place of Dy, and only the DFT relaxation tells the two apart. There Dy is trivalent, with its 4f electrons held in the core, so their levels are left out of the gap.", "check_against_measurements": "This method missed its check: for six elements, differences between mean shifts were 0.32 V off, where 0.25 was allowed and predicting no change gives 0.44. That supports a large change's direction, and not its size. The other quantities are unchecked. Measured with Dy alone, in other stacks: about −0.25 V from a 1 nm cap, of which an unknown share reached the interface (Van Elshocht et al., Journal of Vacuum Science and Technology B 27, 209, 2009).", "limits": "There is no silicon channel, gate metal or fixed charge, and the layer was put at the interface by hand. The potentials have no explicit long-range electrostatics. PET-MAD's energies favour large dipoles more than r²SCAN's do, so it probably exaggerates differences between layers. The slab's free faces can set its gap. The melt's height is fixed by an assumed volume for each oxide, which the added thickness mostly repeats.", "note": "This is one small glass. Its step scatters from glass to glass by 0.6 to 1.2 V, depending on the layer, so only the mean of many is a prediction. A state's shares are as our DFT code divides it among the atoms, and another division would give other shares.", "caution": "Some of these results are doubtful; see the notes after them.", "zero_of_the_shifts": "The blank only adds HfO₂ to HfO₂, which should shift nothing, yet its vacuum step lies 0.26 ± 0.05 V from that of the stack with no layer, for an unknown cause. So the zero of these shifts is unsure by about that much, and those from the blank were mostly more negative than the measured ones.", "threshold_shift_of_all_cells_V": {"mean": -0.403, "standard_error": 0.076, "cells": 128, "mean_from_the_stack_with_no_layer": -0.138}, "r2SCAN": {"vacuum_step_hafnia_less_silica_eV": 1.352, "slab_gap_eV": 3.094, "highest_filled_state_shares": {"O": 0.95, "Si": 0.0, "Hf": 0.04, "Dy": 0.0, "La": 0.0}, "lowest_empty_state_shares": {"O": 0.71, "Si": 0.28, "Hf": 0.0, "Dy": 0.01, "La": 0.0}, "threshold_shift_V": -2.126, "largest_force_left_eV_per_angstrom": 0.586, "dopants": {"Dy": {"effective_coordination_number": 5.12, "oxygen_bond_angstrom": 2.24, "share_of_its_oxygens_on_Si": 0.18, "share_of_its_oxygens_on_Hf": 0.68}, "La": {"effective_coordination_number": 5.41, "oxygen_bond_angstrom": 2.465, "share_of_its_oxygens_on_Si": 0.08, "share_of_its_oxygens_on_Hf": 0.75}}, "Si_O_Si_bridges": 45, "oxygens_on_one_Si": 5, "O_O_bonds": 0}, "structure_from_the_learned_potentials": {"cell_angstrom": [10.5, 10.5, 29.0], "elements": "O O O O O O Si O O O O Si O Si O O O O O O Si Si O O O Si O O Si Si O O Si O O O Si Si O O O Si O Si O Si O O O O O Si Si Si O O Si Si O Si O Si O Si O O O Si O O O Si O O O Hf O O O Hf Hf Hf O O O Hf Hf O O O O O O O O O O O Hf O O Hf O Hf O Hf O O Hf Hf O O Hf O O Hf Hf Hf O O O O O Hf Hf Hf O O O O O O Hf O O O Hf Hf O O Hf Hf O O O O O O Dy O O O O O Dy O La Dy Dy Dy Dy O La O", "tags": "10001101011011010100010001101011110100110100101110011000110110110010001012112222121121221212222111111221211221212112211222212111121221121112221211111111111111111111", "positions_angstrom": [[0.838, 5.888, 13.436], [0.661, 9.747, 8.043], [6.392, 0.08, 5.778], [7.056, 6.276, 7.668], [8.962, 0.973, 11.89], [6.548, 4.418, 9.462], [3.548, 4.322, 8.29], [10.104, 1.737, 14.254], [1.014, 5.761, 5.42], [1.461, 9.499, 10.461], [3.405, 9.912, 12.349], [2.032, 4.522, 5.719], [2.849, 6.027, 11.917], [6.658, 9.3, 9.886], [0.21, 8.219, 5.925], [8.697, 2.182, 9.38], [8.786, 9.761, 6.768], [3.568, 5.338, 9.527], [6.623, 9.384, 8.192], [3.448, 2.837, 8.937], [7.683, 5.137, 8.599], [4.915, 9.296, 12.596], [4.848, 4.446, 7.32], [6.923, 8.059, 5.843], [3.56, 4.6, 5.067], [0.016, 5.718, 9.317], [4.877, 4.288, 11.583], [0.083, 6.417, 7.831], [1.492, 0.009, 9.235], [8.781, 2.547, 7.792], [4.922, 7.846, 13.333], [2.394, 3.55, 11.118], [1.863, 9.64, 12.027], [0.981, 0.355, 12.598], [0.452, 0.403, 5.665], [0.129, 2.815, 11.816], [10.4, 6.648, 6.221], [6.131, 1.59, 6.345], [0.431, 4.156, 9.472], [9.107, 7.095, 12.354], [1.228, 3.154, 5.27], [1.01, 2.976, 10.485], [7.602, 1.926, 6.905], [0.953, 1.858, 6.231], [0.685, 6.515, 10.544], [5.069, 4.354, 5.714], [8.826, 5.805, 9.712], [5.455, 9.185, 10.992], [7.076, 2.767, 11.383], [2.431, 1.623, 6.84], [10.278, 2.245, 7.285], [10.289, 1.476, 12.712], [8.001, 1.56, 10.736], [3.51, 1.493, 8.033], [5.62, 2.829, 5.394], [5.017, 1.381, 7.499], [8.127, 6.75, 11.199], [6.414, 4.21, 11.076], [8.871, 6.285, 5.735], [3.424, 4.781, 11.054], [1.047, 1.534, 9.7], [7.275, 6.494, 6.076], [7.136, 5.538, 11.673], [1.25, 6.624, 12.091], [2.263, 4.556, 7.331], [8.531, 4.134, 7.66], [7.231, 0.268, 10.208], [10.399, 9.663, 6.597], [6.222, 5.468, 5.321], [3.064, 0.186, 8.842], [1.521, 8.152, 12.584], [7.186, 9.444, 6.657], [2.184, 6.863, 18.196], [4.054, 10.234, 23.921], [4.574, 5.721, 15.815], [9.314, 8.107, 19.809], [9.29, 2.588, 21.919], [7.55, 7.794, 23.875], [7.556, 10.237, 23.923], [5.801, 3.835, 23.503], [5.819, 2.815, 19.741], [7.553, 1.177, 22.398], [0.535, 9.223, 20.087], [6.068, 4.168, 17.93], [4.052, 2.542, 23.87], [0.515, 0.218, 18.646], [4.056, 6.422, 22.397], [9.303, 0.058, 22.109], [0.799, 0.324, 16.573], [4.051, 4.985, 23.929], [5.683, 9.342, 18.208], [2.296, 2.581, 21.918], [0.556, 4.981, 23.933], [9.298, 7.835, 21.918], [5.805, 0.059, 22.106], [7.543, 3.974, 20.046], [3.139, 8.15, 15.526], [9.239, 4.261, 18.131], [2.299, 2.961, 19.771], [7.514, 6.663, 20.291], [0.554, 3.991, 19.868], [5.806, 9.087, 23.495], [5.799, 2.585, 21.915], [2.296, 8.053, 19.838], [7.551, 4.986, 23.933], [9.292, 2.856, 19.71], [4.06, 0.426, 16.487], [0.546, 2.539, 23.874], [9.3, 3.836, 23.508], [5.74, 8.026, 19.814], [5.805, 5.306, 22.113], [0.498, 1.496, 20.241], [7.553, 6.425, 22.403], [4.084, 3.931, 19.764], [2.256, 9.482, 18.302], [2.307, 9.084, 23.496], [0.557, 6.419, 22.401], [7.487, 0.105, 18.516], [4.035, 9.209, 20.085], [2.312, 7.831, 21.911], [7.546, 2.543, 23.876], [4.06, 7.792, 23.869], [9.304, 5.309, 22.121], [4.068, 0.144, 18.589], [4.053, 1.173, 22.396], [0.491, 5.501, 18.28], [0.467, 6.221, 16.323], [5.975, 6.786, 18.166], [7.563, 1.42, 20.211], [0.562, 7.79, 23.867], [9.218, 6.769, 18.331], [2.305, 5.303, 22.111], [9.304, 9.088, 23.501], [9.227, 1.459, 18.18], [7.521, 9.185, 19.967], [0.554, 10.23, 23.926], [7.623, 5.452, 18.634], [5.721, 0.981, 15.331], [7.23, 2.235, 15.374], [2.301, 0.055, 22.107], [0.552, 1.171, 22.4], [2.302, 3.835, 23.503], [5.826, 1.41, 18.291], [5.806, 7.834, 21.911], [2.16, 4.127, 17.852], [4.104, 1.433, 20.256], [7.546, 7.954, 10.273], [0.546, 6.672, 20.197], [1.319, 8.407, 16.493], [9.908, 8.734, 15.218], [9.356, 9.499, 18.187], [4.559, 2.691, 15.236], [5.652, 10.355, 13.618], [7.483, 6.124, 15.604], [3.319, 6.574, 14.262], [4.061, 6.689, 20.185], [2.453, 2.097, 16.123], [9.523, 6.703, 14.718], [4.008, 5.468, 18.162], [6.249, 4.154, 15.733], [9.279, 0.321, 15.721], [7.171, 10.216, 16.342], [5.918, 7.912, 16.053], [2.348, 1.528, 18.36]]}, "structure_after_r2SCAN": {"cell_angstrom": [10.5, 10.5, 29.0], "elements": "O O O O O O Si O O O O Si O Si O O O O O O Si Si O O O Si O O Si Si O O Si O O O Si Si O O O Si O Si O Si O O O O O Si Si Si O O Si Si O Si O Si O Si O O O Si O O O Si O O O Hf O O O Hf Hf Hf O O O Hf Hf O O O O O O O O O O O Hf O O Hf O Hf O Hf O O Hf Hf O O Hf O O Hf Hf Hf O O O O O Hf Hf Hf O O O O O O Hf O O O Hf Hf O O Hf Hf O O O O O O Dy O O O O O Dy O La Dy Dy Dy Dy O La O", "tags": "10001101011011010100010001101011110100110100101110011000110110110010001012112222121121221212222111111221211221212112211222212111121221121112221211111111111111111111", "positions_angstrom": [[0.586, 5.704, 13.106], [0.661, 9.747, 8.043], [6.392, 0.08, 5.778], [7.056, 6.276, 7.668], [8.928, 0.987, 11.89], [6.539, 4.43, 9.451], [3.548, 4.322, 8.29], [10.171, 1.996, 14.13], [1.014, 5.761, 5.42], [1.334, 9.504, 10.44], [3.283, 9.926, 12.214], [2.032, 4.522, 5.719], [2.794, 6.054, 11.888], [6.592, 9.299, 9.851], [0.21, 8.219, 5.925], [8.67, 2.14, 9.36], [8.786, 9.761, 6.768], [3.565, 5.351, 9.511], [6.623, 9.384, 8.192], [3.448, 2.837, 8.937], [7.683, 5.137, 8.599], [4.796, 9.302, 12.387], [4.848, 4.446, 7.32], [6.923, 8.059, 5.843], [3.56, 4.6, 5.067], [-0.016, 5.725, 9.289], [4.853, 4.297, 11.555], [0.083, 6.417, 7.831], [1.488, 0.015, 9.23], [8.781, 2.547, 7.792], [4.874, 7.875, 13.115], [2.374, 3.578, 11.078], [1.739, 9.62, 12.005], [0.902, 0.373, 12.573], [0.452, 0.403, 5.665], [0.063, 2.845, 11.663], [10.4, 6.648, 6.221], [6.131, 1.59, 6.345], [0.42, 4.176, 9.402], [9.038, 7.21, 12.288], [1.228, 3.154, 5.27], [1.015, 3.002, 10.403], [7.602, 1.926, 6.905], [0.953, 1.858, 6.231], [0.689, 6.609, 10.404], [5.069, 4.354, 5.714], [8.806, 5.813, 9.697], [5.271, 9.193, 10.768], [7.031, 2.755, 11.336], [2.431, 1.623, 6.84], [10.278, 2.245, 7.285], [10.27, 1.568, 12.629], [7.961, 1.544, 10.73], [3.51, 1.493, 8.033], [5.62, 2.829, 5.394], [5.017, 1.381, 7.499], [8.049, 6.779, 11.187], [6.388, 4.205, 11.064], [8.871, 6.285, 5.735], [3.406, 4.817, 11.051], [1.068, 1.559, 9.628], [7.275, 6.494, 6.076], [7.124, 5.522, 11.674], [1.17, 6.609, 11.964], [2.263, 4.556, 7.331], [8.531, 4.134, 7.66], [7.188, 0.243, 10.233], [10.399, 9.663, 6.597], [6.222, 5.468, 5.321], [3.064, 0.186, 8.842], [1.418, 8.118, 12.564], [7.186, 9.444, 6.657], [2.199, 7.175, 17.702], [4.045, 10.552, 23.34], [4.451, 5.93, 15.452], [9.284, 8.374, 19.199], [9.282, 2.905, 21.338], [7.542, 8.112, 23.294], [7.547, 10.554, 23.342], [5.793, 4.153, 22.922], [5.839, 3.161, 19.158], [7.544, 1.494, 21.817], [0.488, 9.513, 19.517], [6.002, 4.457, 17.386], [4.043, 2.859, 23.289], [0.495, 0.522, 18.152], [4.048, 6.739, 21.816], [9.294, 0.375, 21.528], [0.81, 0.472, 16.081], [4.042, 5.302, 23.348], [5.652, 9.68, 17.694], [2.288, 2.899, 21.337], [0.548, 5.299, 23.352], [9.29, 8.153, 21.336], [5.796, 0.376, 21.525], [7.563, 4.317, 19.335], [3.176, 8.398, 15.167], [9.344, 4.584, 17.524], [2.311, 3.25, 19.224], [7.595, 6.979, 19.592], [0.562, 4.32, 19.363], [5.797, 9.404, 22.914], [5.79, 2.902, 21.334], [2.32, 8.381, 19.315], [7.543, 5.304, 23.352], [9.282, 3.201, 19.13], [4.008, 0.629, 15.956], [0.538, 2.857, 23.292], [9.292, 4.154, 22.926], [5.752, 8.335, 19.255], [5.796, 5.623, 21.532], [0.493, 1.829, 19.681], [7.544, 6.742, 21.822], [4.086, 4.233, 19.282], [2.261, 9.804, 17.822], [2.298, 9.401, 22.915], [0.548, 6.736, 21.82], [7.438, 0.432, 18.006], [4.042, 9.529, 19.56], [2.304, 8.148, 21.33], [7.537, 2.86, 23.295], [4.052, 8.11, 23.288], [9.296, 5.626, 21.54], [4.038, 0.462, 18.069], [4.044, 1.49, 21.814], [0.565, 5.766, 17.85], [0.883, 6.484, 15.648], [5.898, 7.117, 17.611], [7.531, 1.763, 19.631], [0.553, 8.107, 23.286], [9.377, 7.115, 17.586], [2.296, 5.621, 21.53], [9.295, 9.405, 22.92], [9.222, 1.763, 17.627], [7.517, 9.51, 19.42], [0.546, 10.548, 23.345], [7.654, 5.806, 17.825], [5.655, 1.259, 14.851], [7.082, 2.569, 14.704], [2.292, 0.373, 21.526], [0.543, 1.489, 21.819], [2.294, 4.152, 22.922], [5.79, 1.748, 17.688], [5.797, 8.151, 21.33], [2.171, 4.432, 17.363], [4.069, 1.757, 19.676], [7.44, 7.933, 10.234], [0.513, 6.969, 19.634], [1.313, 8.71, 16.095], [9.873, 8.857, 14.853], [9.302, 9.823, 17.604], [4.386, 2.918, 14.686], [5.589, 10.416, 13.29], [7.561, 6.117, 15.556], [2.882, 6.562, 14.278], [4.058, 7.013, 19.647], [2.322, 2.292, 15.546], [9.493, 6.783, 14.572], [4.032, 5.756, 17.735], [6.105, 4.421, 15.227], [9.244, 0.38, 15.37], [7.095, 10.539, 15.834], [5.558, 8.307, 15.558], [2.295, 1.818, 17.804]]}, "notes_on_the_results": {"known_limit": "Where our DFT code holds a lanthanide's 4f shell in the core, it uses pslibrary's PAW files with an added f projector. That projector was set by agreement with VASP, so a repeat in VASP isn't wholly independent. "}, "run_times": ["melt and quench of 2 cells with the learned potential PET-MAD, 64 runs (164 atoms): 2,496 to 7,906 s each on 4 vCPUs (AMD EPYC, Intel Xeon).", "r²SCAN relaxation in our DFT code, 128 runs (164 atoms): 144 to 1,318 s each on 16 vCPUs (AMD EPYC, Intel Xeon).", "HSE06 single point in our DFT code, 4 runs (164 atoms): 440 to 667 s each on 16 vCPUs (AMD EPYC)."]}